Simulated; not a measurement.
{"formula": "Pb2Fe(CN)6", "space_group": "P-3", "property": "band gap", "method": {"name": "HSE06, without phonons or spin–orbit coupling, but for the values that name the coupling", "program": "dft", "known_error": "In our tests on eight compounds of Cr, Fe, Co or Ni without moments, HSE06's gap was always wider than the measured one, by 0.5 to 2.3 eV, about as much as it lay above plain r²SCAN's."}, "notes": ["If this gap lies between the filled and the empty d levels of Fe, HSE06 may overstate it, since in pyrite it sets such levels over 1 eV farther apart than GW does (Zhang and Jiang, 2021, Front. Chem. 9, 747972).", "HSE06's band edges were sought on its k-mesh, at points where the ground state's bands lie at or near their edges, and where its own levels pointed to a narrower gap. So a place that symmetry doesn't fix is usually taken from those bands, and is only rough.", "The change that spin–orbit coupling makes to the gap is from HSE06 made self-consistent with it.", "Coordinates of k are in the reciprocal axes of the conventional cell."], "structure": {"cell": {"a": 7.121, "c": 5.27}, "sites": [["Pb", "2d", "1/3", "2/3", 0.3899], ["Fe", "1a", 0, 0, 0], ["C", "6g", 0.06, 0.2423, 0.8037], ["N", "6g", 0.0912, 0.3983, 0.6937]], "relaxed_in": "r²SCAN+rVV10", "starting_structure": "a calculated one from the Materials Project"}, "values": {"band_gap_eV": 4.75, "gap_type": "indirect, but nearly direct", "valence_top_at": "M", "conduction_bottom_at": "near k = (0.43, −0.39, 0.05)", "least_direct_gap_eV": 4.77, "least_direct_gap_at": "near k = (0.47, −0.41, 0.05)", "band_gap_with_spin_orbit_eV": 4.25, "least_direct_gap_with_spin_orbit_eV": 4.28}, "ground_state": {"method": "r²SCAN+rVV10", "program": "dft", "energy_above_hull_meV_per_atom": 207, "band_gap_eV": 3.72, "band_gap_with_spin_orbit_eV": 3.26, "magnetic_order": "none"}, "notes_on_the_results": {"notes": ["At their nearest, the two edges' k-points lie 0.11 Å⁻¹ apart."]}, "run_times": {"this_property": ["HSE06 single point with band energies, 2 runs (15 atoms): 16 s (18 k-points, bands at 4 k-points) and 22 s (36 k-points, bands at 5 k-points) on 16 vCPUs (AMD EPYC).", "HSE06+SOC single point with band energies (15 atoms, 18 k-points, bands at 4 k-points): 97 s on 16 vCPUs (AMD EPYC).", "Together these used 36 vCPU-minutes."]}}